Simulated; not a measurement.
{"formula": "Ca2YRhO6", "space_group": "P2_1/c", "property": "magnetic moments under pressure", "method": {"name": "r²SCAN, from cells of slightly less and more volume with the shape and atoms relaxed, at 0 K", "program": "dft", "known_error": "In our tests of r²SCAN on three strongly magnetic metals, the net moment's fall with pressure was within 12% of the measured one in two of them, but three times too small in YFe₂, and in 29 crystals whose d ln m/d ln V was 1 or more, another meta-GGA found no magnetic order in half, and typically differed by a factor of two in the rest."}, "notes": ["The remaining notes are on the crystal's structure and ground state.", "Without a U, r²SCAN can turn an insulating oxide or halide with moments into a metal.", "r²SCAN can give a metal moments that are too large, or that the real one lacks, and can choose the wrong order."], "caution": "The crystal's structure or ground state is in some doubt; see the notes after the results.", "structure": {"cell": {"a": 5.536, "b": 5.76, "c": 9.624, "beta": 124.31}, "sites": [["Ca", "4e", 0.2676, 0.0584, 0.7495], ["Y", "2a", 0, 0, 0], ["Rh", "2d", 0.5, 0, 0.5], ["O", "4e", 0.1588, 0.0421, 0.2684], ["O", "4e", 0.27, 0.687, 0.0546], ["O", "4e", 0.3821, 0.2175, 0.062]], "relaxed_in": "r²SCAN", "starting_structure": "a calculated one from the Alexandria database"}, "values": {"log_moment_slope_with_log_volume": 0.07, "hydrostatic_bulk_modulus_GPa": 150}, "ground_state": {"method": "r²SCAN", "program": "dft", "energy_above_hull_meV_per_atom": 52, "magnetic_order": "ferromagnetic"}, "notes_on_the_results": {"notes": ["With 2% less and more volume (steps of 0.02 in ln V), and the shape and atoms relaxed, in the same magnetic order, the pressure changes by +3.14 and −2.86 GPa, which is a bulk modulus of 150 GPa. Each 1% of volume changes a by 0.35%, b by 0.26% and c by 0.37%, and the angles too.", "The integral of the spin density's size, which is 0.21 μB per atom, changes by −0.13% when squeezed and by +0.16% when stretched, so d ln m/d ln V is 0.07. The net moment doesn't change.", "The remaining notes are on the crystal's structure and ground state.", "The ground state leaves out spin–orbit coupling, which is strong on Rh, and can change or remove the moments, and with them the order and any gap."]}, "run_times": {"this_property": ["r²SCAN relaxation in a fixed cell, 9 runs (20 atoms, 350 k-points, spin-polarised): from 83 s (4 steps) to 3.7 min (10 steps) on 16 vCPUs, summing to 21 min."]}}